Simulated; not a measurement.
{"material": "Ag(001) on Ca-ended CaTiO₃(010) (orthorhombic perovskite structure)", "family": "metal films on oxides and halides", "design": {"metal": "Ag(001)", "substrate": "CaTiO3(010):Ca"}, "interface": "Ag(001) on Ca-ended CaTiO₃(010) (orthorhombic perovskite structure)", "metal_structure": "fcc", "model": "A clean film on a clean face, at 0 K. It is strained to a common cell with at least six of its atoms to a layer, and never to a smaller one or a multiple of that, even where the two lattices match, so it usually meets the face at many different sites. The work of adhesion is the work to part them, or twice the metal's surface energy if that is less. The contact angle follows from it by the Young–Dupré equation.", "method": "r²SCAN+rVV10 with PAW at 450 eV, in the DFT code. The learned potential PET-MAD searched for the face's reconstruction and the film's placing, and DFT relaxed the lowest that it found, with the ceramic's lower half held and the film's outer layers rigid. There is no dipole correction. Each material's crystal and surface energy, and an insulator's band edges, were calculated once beforehand, and aren't among this design's timed runs.", "check_against_measurements": {"summary": "The work of adhesion was compared with published wetting, mostly read at second hand (Harding 1970, Ogino 1973, Li 1992, Gladkikh 2015, and others). Nearly all is of liquid drops, whose works were divided by 0.78, the median ratio of the liquids' measured tensions to the calculated surface energies. On 46 pairs, changes were 0.73 J/m² off, against 0.84 for predicting none, but changes of substrate alone were no better than predicting none, and Fe, Co and Ni on silica came out about 1 J/m² too low. So the least change is supported only for a change of metal. A single contact angle, fitted to all pairs, does better, at 0.60. Pairs that reacted in the laboratory were left out, though some are allowed here, such as Ti on MgO. The angle was not scored, and the height and the barrier are unchecked. Three pairs that were found later, on Y₂O₃ and BaTiO₃, were missed by 0.4 to 0.6 J/m², and leave those figures nearly as they are. Only 16 of the listed crystals were compared, so the rest are unchecked, as are films of Sb, Bi and compounds.", "properties": {"work of adhesion": {"bar": "missed, with an error in a change of 0.73 J/m² where at most 0.45 was allowed, and 73% of signs right where 80% were needed", "least_change_taken_as_resolved": "0.8 J/m²"}}, "failed": {"a work of adhesion's change between two substrates": "an error in a change of 0.68 J/m², against a bar of 0.45 and 0.60 for predicting no change"}}, "known_limit": "The work to part is the strained film's, while the metal's surface energy is the unstrained one. The contact angle, the cap on the work of adhesion and any interface energy therefore mix the two, and may be biased where the strain changes the film's area by over 5%, as it does in this cell. The size of that bias wasn't calculated.", "warnings": ["This face's ending names its highest atoms, or an ionic crystal's highest cation, which needn't make up its whole outer plane.", "There is no Hubbard U, and no spin unless the metal is a magnet, so electrons that pass to the oxide's cations are poorly described."], "work_of_adhesion_J_per_m2": 0.76, "work_to_part_J_per_m2": 0.76, "work_to_part_before_sides_relax_J_per_m2": 0.86, "work_to_part_by_PET_MAD_J_per_m2": 0.45, "given_back_as_sides_relax_J_per_m2": {"film": 0.06, "ceramic": 0.03}, "contact_angle_degrees": 114, "metal_surface_energy_J_per_m2": 1.29, "ceramic_surface_energy_mean_of_both_faces_J_per_m2": 1.47, "first_layer_above_highest_ceramic_atom_angstrom": 2.51, "first_layer_to_nearest_ceramic_atom": {"Ag–Ca": {"least_angstrom": 2.98, "mean_angstrom": 3.18, "film_atoms": 13, "film_atoms_near_the_least": 11, "near_means_within_angstrom": 0.35}, "Ag–O": {"least_angstrom": 2.39, "mean_angstrom": 2.93, "film_atoms": 13, "film_atoms_near_the_least": 7, "near_means_within_angstrom": 0.35}, "Ag–Ti": {"least_angstrom": 4.26, "mean_angstrom": 4.62, "film_atoms": 13, "film_atoms_near_the_least": 8, "near_means_within_angstrom": 0.35}}, "in_the_top_angstrom_of_a_cell_of_the_bare_face": "2 O and 2 Ca", "area_angstrom2": 116.3, "film_principal_strains": [0.0461, 0.0299], "angle_as_laid_between_film_shortest_in_plane_bond_and_face_shortest_repeat_degrees": 34.1, "k_mesh": [3, 3, 1], "electron_barrier_with_HSE06_edges_eV": 1.26, "ceramic_HSE06_gap_on_its_mesh_eV": 3.94, "barrier_range_over_the_middle_atoms_eV": 0.42, "barrier_definition": "The bulk's HSE06 conduction edge, lined up on the electrostatic potential at the slab's middle atoms, less the slab's r²SCAN+rVV10 Fermi level. The range is the span of those atoms' line-ups. That span is between single sites of a thin, relaxed slab, and isn't the mean's error. In 173 test designs the innermost atoms alone moved the mean by at most about 0.25 eV.", "bulk_HSE06_and_r2SCAN_edges_seconds_on_16_CPUs": 83, "crystals": ["CaTiO₃ is indexed in Pnma, with a = 5.435 Å, b = 7.608 Å, c = 5.350 Å, as DFT relaxed it. It started from the Crystallography Open Database's entry 1567488, which PET-MAD relaxed first."], "structure_relaxed_by_PET_MAD": {"cell_angstrom": [[10.701, 0.0, 0.0], [0.0, 10.869, 0.0], [0.0, 0.0, 33.25]], "elements": ["Ca", "Ca", "Ca", "Ca", "Ca", "Ca", "Ca", "Ca", "O", "O", "O", "O", "O", "O", "O", "O", "O", "O", "O", "O", "O", "O", "O", "O", "Ti", "Ti", "Ti", "Ti", "Ti", "Ti", "Ti", "Ti", "O", "O", "O", "O", "O", "O", "O", "O", "Ca", "Ca", "Ca", "Ca", "Ca", "Ca", "Ca", "Ca", "O", "O", "O", "O", "O", "O", "O", "O", "O", "O", "O", "O", "O", "O", "O", "O", "Ti", "Ti", "Ti", "Ti", "Ti", "Ti", "Ti", "Ti", "O", "O", "O", "O", "O", "O", "O", "O", "Ca", "Ca", "Ca", "Ca", "Ca", "Ca", "Ca", "Ca", "O", "O", "O", "O", "O", "O", "O", "O", "O", "O", "O", "O", "O", "O", "O", "O", "Ti", "Ti", "Ti", "Ti", "Ti", "Ti", "Ti", "Ti", "O", "O", "O", "O", "O", "O", "O", "O", "Ca", "Ca", "Ca", "Ca", "Ca", "Ca", "Ca", "Ca", "O", "O", "O", "O", "O", "O", "O", "O", "O", "O", "O", "O", "O", "O", "O", "O", "Ti", "Ti", "Ti", "Ti", "Ti", "Ti", "Ti", "Ti", "O", "O", "O", "O", "O", "O", "O", "O", "Ag", "Ag", "Ag", "Ag", "Ag", "Ag", "Ag", "Ag", "Ag", "Ag", "Ag", "Ag", "Ag", "Ag", "Ag", "Ag", "Ag", "Ag", "Ag", "Ag", "Ag", "Ag", "Ag", "Ag", "Ag", "Ag", "Ag", "Ag", "Ag", "Ag", "Ag", "Ag", "Ag", "Ag", "Ag", "Ag", "Ag", "Ag", "Ag", "Ag", "Ag", "Ag", "Ag", "Ag", "Ag", "Ag", "Ag", "Ag", "Ag", "Ag", "Ag", "Ag"], "positions_angstrom": [[2.775, 10.539, 19.007], [2.822, 5.232, 18.995], [7.939, 10.549, 18.968], [8.023, 5.283, 18.959], [10.537, 7.976, 18.976], [10.595, 2.447, 19.031], [5.364, 7.895, 18.943], [5.399, 2.434, 18.977], [3.09, 8.188, 19.136], [3.158, 2.896, 19.14], [8.222, 8.202, 19.124], [8.326, 2.928, 19.126], [5.125, 5.566, 19.125], [5.066, 0.035, 19.127], [10.283, 5.652, 19.135], [10.21, 0.086, 19.128], [1.583, 6.552, 17.508], [1.568, 1.138, 17.625], [6.933, 6.544, 17.391], [6.931, 1.132, 17.499], [1.113, 9.29, 17.564], [1.092, 3.849, 17.597], [6.441, 9.27, 17.423], [6.426, 3.824, 17.444], [2.676, 8.079, 17.288], [2.687, 2.675, 17.359], [8.013, 8.099, 17.192], [8.04, 2.696, 17.284], [-0.025, 10.83, 17.336], [-0.007, 5.394, 17.325], [5.328, 10.823, 17.246], [5.35, 5.376, 17.219], [3.757, 9.765, 16.958], [3.753, 4.355, 16.951], [9.115, 9.748, 16.959], [9.117, 4.353, 16.952], [4.261, 7.04, 16.939], [4.254, 1.604, 16.974], [9.611, 7.075, 16.941], [9.619, 1.638, 16.976], [2.697, 5.644, 15.28], [2.697, 0.218, 15.295], [8.062, 5.638, 15.268], [8.064, 0.223, 15.293], [5.309, 8.368, 15.27], [5.32, 2.911, 15.287], [10.674, 8.378, 15.281], [10.671, 2.934, 15.299], [2.283, 8.048, 15.308], [2.285, 2.608, 15.324], [7.629, 8.05, 15.273], [7.649, 2.617, 15.29], [0.382, 10.776, 15.318], [0.386, 5.323, 15.311], [5.737, 10.78, 15.289], [5.736, 5.314, 15.278], [4.23, 7.002, 13.69], [4.231, 1.568, 13.692], [9.584, 7.008, 13.692], [9.588, 1.574, 13.693], [3.791, 9.722, 13.698], [3.789, 4.285, 13.69], [9.139, 9.725, 13.693], [9.142, 4.29, 13.683], [0.007, 0.02, 13.435], [0.008, 5.446, 13.432], [5.354, 0.016, 13.411], [5.351, 5.441, 13.405], [2.665, 8.164, 13.421], [2.662, 2.729, 13.44], [8.023, 8.165, 13.395], [8.02, 2.73, 13.418], [1.113, 9.28, 13.107], [1.114, 3.845, 13.106], [6.464, 9.283, 13.088], [6.466, 3.848, 13.088], [1.56, 6.564, 13.1], [1.561, 1.126, 13.105], [6.908, 6.566, 13.088], [6.91, 1.131, 13.093], [2.629, 10.641, 11.477], [2.629, 5.206, 11.477], [7.98, 10.641, 11.477], [7.98, 5.206, 11.477], [0.046, 7.923, 11.477], [0.046, 2.489, 11.477], [5.396, 7.923, 11.477], [5.396, 2.489, 11.477], [3.089, 8.255, 11.477], [3.089, 2.82, 11.477], [8.439, 8.255, 11.477], [8.439, 2.82, 11.477], [4.937, 5.537, 11.477], [4.937, 0.103, 11.477], [10.287, 5.537, 11.477], [10.287, 0.103, 11.477], [1.546, 6.61, 9.913], [1.546, 1.175, 9.913], [6.896, 6.61, 9.913], [6.896, 1.175, 9.913], [1.13, 9.327, 9.913], [1.13, 3.892, 9.913], [6.481, 9.327, 9.913], [6.481, 3.892, 9.913], [2.69, 8.082, 9.607], [2.69, 2.648, 9.607], [8.041, 8.082, 9.607], [8.041, 2.648, 9.607], [10.687, 10.8, 9.607], [10.687, 5.365, 9.607], [5.336, 10.8, 9.607], [5.336, 5.365, 9.607], [3.802, 9.744, 9.255], [3.802, 4.309, 9.255], [9.152, 9.744, 9.255], [9.152, 4.309, 9.255], [4.225, 7.027, 9.255], [4.225, 1.592, 9.255], [9.575, 7.027, 9.255], [9.575, 1.592, 9.255], [2.77, 5.608, 7.539], [2.77, 0.173, 7.539], [8.121, 5.608, 7.539], [8.121, 0.173, 7.539], [5.256, 8.325, 7.539], [5.256, 2.89, 7.539], [10.607, 8.325, 7.539], [10.607, 2.89, 7.539], [2.238, 8.073, 7.677], [2.238, 2.638, 7.677], [7.588, 8.073, 7.677], [7.588, 2.638, 7.677], [0.438, 10.79, 7.677], [0.438, 5.356, 7.677], [5.788, 10.79, 7.677], [5.788, 5.356, 7.677], [4.143, 6.86, 6.039], [4.143, 1.426, 6.039], [9.493, 6.86, 6.039], [9.493, 1.426, 6.039], [3.884, 9.578, 6.039], [3.884, 4.143, 6.039], [9.235, 9.578, 6.039], [9.235, 4.143, 6.039], [0.102, 0.08, 5.876], [0.102, 5.515, 5.876], [5.452, 0.08, 5.876], [5.452, 5.515, 5.876], [2.575, 8.232, 5.876], [2.575, 2.798, 5.876], [7.925, 8.232, 5.876], [7.925, 2.798, 5.876], [1.167, 9.316, 5.5], [1.167, 3.882, 5.5], [6.518, 9.316, 5.5], [6.518, 3.882, 5.5], [1.509, 6.599, 5.5], [1.509, 1.164, 5.5], [6.86, 6.599, 5.5], [6.86, 1.164, 5.5], [10.799, 2.248, 22.055], [4.048, 2.993, 21.784], [1.678, 4.69, 21.921], [8.298, 3.752, 21.727], [5.682, 5.477, 21.51], [3.208, 7.374, 21.611], [0.845, 8.98, 21.9], [10.015, 6.296, 21.701], [7.621, 8.102, 21.525], [5.011, 9.915, 21.649], [2.448, 0.566, 21.976], [9.193, 10.679, 21.842], [6.654, 1.393, 21.868], [0.439, 0.101, 23.846], [4.608, 0.974, 23.759], [2.157, 2.684, 23.841], [8.646, 1.811, 23.799], [6.175, 3.555, 23.661], [3.806, 5.259, 23.663], [1.296, 6.846, 23.723], [10.253, 4.376, 23.776], [7.79, 5.984, 23.536], [5.446, 7.67, 23.481], [3.025, 9.297, 23.722], [9.458, 8.415, 23.692], [7.055, 10.084, 23.666], [10.746, 2.231, 25.712], [4.161, 3.067, 25.712], [1.692, 4.739, 25.712], [8.277, 3.903, 25.712], [5.807, 5.576, 25.712], [3.338, 7.248, 25.712], [0.868, 8.92, 25.712], [9.923, 6.412, 25.712], [7.454, 8.084, 25.712], [4.984, 9.756, 25.712], [2.515, 0.559, 25.712], [9.1, 10.592, 25.712], [6.63, 1.395, 25.712], [0.457, 0.141, 27.75], [4.573, 0.977, 27.75], [2.103, 2.649, 27.75], [8.688, 1.813, 27.75], [6.219, 3.485, 27.75], [3.75, 5.157, 27.75], [1.28, 6.83, 27.75], [10.335, 4.321, 27.75], [7.865, 5.994, 27.75], [5.396, 7.666, 27.75], [2.926, 9.338, 27.75], [9.512, 8.502, 27.75], [7.042, 10.174, 27.75]]}, "structure_relaxed_by_DFT": {"cell_angstrom": [[10.701, 0.0, 0.0], [0.0, 10.869, 0.0], [0.0, 0.0, 33.25]], "elements": ["Ca", "Ca", "Ca", "Ca", "Ca", "Ca", "Ca", "Ca", "O", "O", "O", "O", "O", "O", "O", "O", "O", "O", "O", "O", "O", "O", "O", "O", "Ti", "Ti", "Ti", "Ti", "Ti", "Ti", "Ti", "Ti", "O", "O", "O", "O", "O", "O", "O", "O", "Ca", "Ca", "Ca", "Ca", "Ca", "Ca", "Ca", "Ca", "O", "O", "O", "O", "O", "O", "O", "O", "O", "O", "O", "O", "O", "O", "O", "O", "Ti", "Ti", "Ti", "Ti", "Ti", "Ti", "Ti", "Ti", "O", "O", "O", "O", "O", "O", "O", "O", "Ca", "Ca", "Ca", "Ca", "Ca", "Ca", "Ca", "Ca", "O", "O", "O", "O", "O", "O", "O", "O", "O", "O", "O", "O", "O", "O", "O", "O", "Ti", "Ti", "Ti", "Ti", "Ti", "Ti", "Ti", "Ti", "O", "O", "O", "O", "O", "O", "O", "O", "Ca", "Ca", "Ca", "Ca", "Ca", "Ca", "Ca", "Ca", "O", "O", "O", "O", "O", "O", "O", "O", "O", "O", "O", "O", "O", "O", "O", "O", "Ti", "Ti", "Ti", "Ti", "Ti", "Ti", "Ti", "Ti", "O", "O", "O", "O", "O", "O", "O", "O", "Ag", "Ag", "Ag", "Ag", "Ag", "Ag", "Ag", "Ag", "Ag", "Ag", "Ag", "Ag", "Ag", "Ag", "Ag", "Ag", "Ag", "Ag", "Ag", "Ag", "Ag", "Ag", "Ag", "Ag", "Ag", "Ag", "Ag", "Ag", "Ag", "Ag", "Ag", "Ag", "Ag", "Ag", "Ag", "Ag", "Ag", "Ag", "Ag", "Ag", "Ag", "Ag", "Ag", "Ag", "Ag", "Ag", "Ag", "Ag", "Ag", "Ag", "Ag", "Ag"], "positions_angstrom": [[2.792, 10.549, 18.964], [2.847, 5.252, 18.958], [7.922, 10.55, 18.923], [7.996, 5.276, 18.91], [10.508, 8.006, 18.932], [10.561, 2.453, 18.985], [5.388, 7.908, 18.896], [5.42, 2.415, 18.936], [3.11, 8.188, 19.131], [3.189, 2.912, 19.135], [8.184, 8.201, 19.11], [8.286, 2.92, 19.124], [5.156, 5.577, 19.11], [5.107, 0.001, 19.127], [10.25, 5.685, 19.125], [10.184, 0.074, 19.12], [1.585, 6.552, 17.508], [1.562, 1.143, 17.634], [6.941, 6.537, 17.352], [6.933, 1.124, 17.462], [1.118, 9.295, 17.56], [1.088, 3.856, 17.607], [6.435, 9.261, 17.374], [6.413, 3.816, 17.416], [2.673, 8.083, 17.266], [2.684, 2.688, 17.35], [8.008, 8.103, 17.144], [8.028, 2.703, 17.244], [-0.021, 10.836, 17.317], [-0.006, 5.408, 17.311], [5.336, 10.821, 17.202], [5.355, 5.384, 17.176], [3.758, 9.769, 16.94], [3.751, 4.364, 16.933], [9.117, 9.744, 16.946], [9.115, 4.353, 16.95], [4.261, 7.041, 16.925], [4.248, 1.598, 16.975], [9.612, 7.084, 16.915], [9.613, 1.642, 16.959], [2.69, 5.653, 15.262], [2.695, 0.233, 15.28], [8.067, 5.646, 15.248], [8.068, 0.238, 15.277], [5.3, 8.382, 15.248], [5.313, 2.919, 15.274], [10.675, 8.393, 15.259], [10.672, 2.948, 15.286], [2.281, 8.053, 15.311], [2.283, 2.618, 15.332], [7.62, 8.055, 15.258], [7.643, 2.631, 15.287], [0.384, 10.785, 15.324], [0.383, 5.331, 15.316], [5.74, 10.794, 15.282], [5.743, 5.319, 15.268], [4.231, 7.012, 13.687], [4.231, 1.58, 13.689], [9.585, 7.018, 13.69], [9.59, 1.584, 13.694], [3.789, 9.732, 13.699], [3.786, 4.296, 13.688], [9.138, 9.735, 13.693], [9.141, 4.299, 13.679], [0.002, 0.019, 13.416], [0.004, 5.443, 13.414], [5.35, 0.012, 13.385], [5.348, 5.438, 13.38], [2.67, 8.162, 13.402], [2.668, 2.728, 13.425], [8.028, 8.161, 13.372], [8.024, 2.729, 13.395], [1.111, 9.282, 13.105], [1.111, 3.847, 13.106], [6.462, 9.289, 13.081], [6.464, 3.85, 13.081], [1.562, 6.565, 13.1], [1.563, 1.128, 13.106], [6.909, 6.57, 13.079], [6.912, 1.135, 13.088], [2.629, 10.641, 11.477], [2.629, 5.206, 11.477], [7.98, 10.641, 11.477], [7.98, 5.206, 11.477], [0.046, 7.923, 11.477], [0.046, 2.489, 11.477], [5.396, 7.923, 11.477], [5.396, 2.489, 11.477], [3.089, 8.255, 11.477], [3.089, 2.82, 11.477], [8.439, 8.255, 11.477], [8.439, 2.82, 11.477], [4.937, 5.537, 11.477], [4.937, 0.103, 11.477], [10.287, 5.537, 11.477], [10.287, 0.103, 11.477], [1.546, 6.61, 9.913], [1.546, 1.175, 9.913], [6.896, 6.61, 9.913], [6.896, 1.175, 9.913], [1.13, 9.327, 9.913], [1.13, 3.892, 9.913], [6.481, 9.327, 9.913], [6.481, 3.892, 9.913], [2.69, 8.082, 9.607], [2.69, 2.648, 9.607], [8.041, 8.082, 9.607], [8.041, 2.648, 9.607], [10.687, 10.8, 9.607], [10.687, 5.365, 9.607], [5.336, 10.8, 9.607], [5.336, 5.365, 9.607], [3.802, 9.744, 9.255], [3.802, 4.309, 9.255], [9.152, 9.744, 9.255], [9.152, 4.309, 9.255], [4.225, 7.027, 9.255], [4.225, 1.592, 9.255], [9.575, 7.027, 9.255], [9.575, 1.592, 9.255], [2.77, 5.608, 7.539], [2.77, 0.173, 7.539], [8.121, 5.608, 7.539], [8.121, 0.173, 7.539], [5.256, 8.325, 7.539], [5.256, 2.89, 7.539], [10.607, 8.325, 7.539], [10.607, 2.89, 7.539], [2.238, 8.073, 7.677], [2.238, 2.638, 7.677], [7.588, 8.073, 7.677], [7.588, 2.638, 7.677], [0.438, 10.79, 7.677], [0.438, 5.356, 7.677], [5.788, 10.79, 7.677], [5.788, 5.356, 7.677], [4.143, 6.86, 6.039], [4.143, 1.426, 6.039], [9.493, 6.86, 6.039], [9.493, 1.426, 6.039], [3.884, 9.578, 6.039], [3.884, 4.143, 6.039], [9.235, 9.578, 6.039], [9.235, 4.143, 6.039], [0.102, 0.08, 5.876], [0.102, 5.515, 5.876], [5.452, 0.08, 5.876], [5.452, 5.515, 5.876], [2.575, 8.232, 5.876], [2.575, 2.798, 5.876], [7.925, 8.232, 5.876], [7.925, 2.798, 5.876], [1.167, 9.316, 5.5], [1.167, 3.882, 5.5], [6.518, 9.316, 5.5], [6.518, 3.882, 5.5], [1.509, 6.599, 5.5], [1.509, 1.164, 5.5], [6.86, 6.599, 5.5], [6.86, 1.164, 5.5], [10.807, 2.249, 21.944], [4.053, 3.053, 21.636], [1.658, 4.718, 21.792], [8.296, 3.732, 21.583], [5.754, 5.531, 21.419], [3.246, 7.34, 21.494], [0.887, 8.964, 21.767], [9.975, 6.288, 21.547], [7.56, 8.107, 21.429], [5.015, 9.895, 21.51], [2.471, 0.582, 21.86], [9.232, 10.655, 21.69], [6.667, 1.372, 21.73], [0.456, 0.097, 23.678], [4.615, 0.99, 23.585], [2.165, 2.698, 23.667], [8.656, 1.794, 23.628], [6.174, 3.542, 23.487], [3.795, 5.269, 23.492], [1.288, 6.846, 23.557], [10.252, 4.371, 23.618], [7.798, 5.972, 23.383], [5.453, 7.685, 23.361], [3.035, 9.306, 23.557], [9.484, 8.407, 23.511], [7.082, 10.091, 23.492], [10.753, 2.233, 25.497], [4.168, 3.069, 25.497], [1.698, 4.741, 25.497], [8.284, 3.905, 25.497], [5.814, 5.578, 25.497], [3.345, 7.25, 25.497], [0.875, 8.922, 25.497], [9.93, 6.414, 25.497], [7.461, 8.086, 25.497], [4.991, 9.758, 25.497], [2.522, 0.561, 25.497], [9.107, 10.594, 25.497], [6.637, 1.397, 25.497], [0.464, 0.143, 27.535], [4.58, 0.979, 27.535], [2.11, 2.651, 27.535], [8.695, 1.815, 27.535], [6.226, 3.487, 27.535], [3.756, 5.159, 27.535], [1.287, 6.832, 27.535], [10.342, 4.323, 27.535], [7.872, 5.996, 27.535], [5.403, 7.668, 27.535], [2.933, 9.34, 27.535], [9.518, 8.504, 27.535], [7.049, 10.176, 27.535]]}, "run_times": ["search of a film's placings with PET-MAD (212 atoms): 133 s on 16 vCPUs (AMD EPYC).", "r²SCAN+rVV10 relaxation of a slab (212 atoms): 866 s on 60 vCPUs (Intel Xeon).", "r²SCAN+rVV10 relaxation of a slab, 4 runs (52 to 160 atoms): 69 to 496 s each on 16 vCPUs (AMD EPYC, Intel Xeon).", "r²SCAN+rVV10 levels of a slab (212 atoms): 174 s on 60 vCPUs (AMD EPYC)."]}